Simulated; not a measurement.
{"formula": "BaPt2P2", "space_group": "I4/mmm", "property": "band gap", "method": {"name": "HSE06, without phonons or spin–orbit coupling, but for the values that name the coupling", "program": "dft", "known_error": "In our tests HSE06 closed several narrow gaps, of up to 0.3 eV, and an optical one of 0.75 eV. A zero can also be false where the real crystal has a lower symmetry."}, "structure": {"cell": {"a": 4.543, "c": 10.088}, "sites": [["Ba", "2a", 0, 0, 0], ["Pt", "4e", 0, 0, 0.3293], ["P", "4d", 0, 0.5, 0.25]], "relaxed_in": "r²SCAN", "starting_structure": "a calculated one from the Alexandria database"}, "values": {"band_gap_eV": 0.0, "band_gap_with_spin_orbit_eV": 0.0}, "ground_state": {"method": "r²SCAN", "program": "dft", "energy_above_hull_meV_per_atom": 124, "band_gap_eV": 0.0, "band_gap_with_spin_orbit_eV": 0.0, "magnetic_order": "none"}, "notes_on_the_results": {"notes": ["When HSE06 is made self-consistent with spin–orbit coupling, there is still no gap."]}, "run_times": {"this_property": ["HSE06 single point with band energies (5 atoms, 147 k-points, bands at 11 k-points): 29 s on 16 vCPUs (Intel Xeon).", "r²SCAN+SOC single point with band energies (5 atoms, 256 k-points, with a search for the band edges over many further k-points): 9 s on 16 vCPUs (Intel Xeon).", "HSE06+SOC single point with band energies (5 atoms, 147 k-points, bands at 4 k-points): 1.7 min on 16 vCPUs (Intel Xeon).", "Together these used 38 vCPU-minutes."]}}